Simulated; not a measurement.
{"formula": "Zr3Rh4Ge2Si2", "space_group": "Immm", "property": "relaxed structure and formation energy", "method": {"name": "r²SCAN", "program": "dft", "known_error": "On alloys and other crystals with few anions or none in our tests, it missed measured formation enthalpies by 0.05 eV per atom and volumes by 1.5% on average. Its competing phases and elements may have used any of our builds. Put on one zero, their energies agreed within 0.13 meV per atom in nine of ten, but about one magnetic run in fifty ended in another state."}, "notes": ["A learned potential took the relaxation's first steps, and DFT finished it. No distortion of lower symmetry was looked for, except any that an order of spins or orbitals brings, so the crystal may be unstable against one.", "The hull is built from a list of measured and predicted phases of these elements, in the same method. Most of those were relaxed by a learned potential and then loosely by DFT, which in a few left the potential's cell as it was.", "In our tests the cohesive energies of 22 transition metals missed by 0.4 eV per atom on average, and a compound carries its elements' errors in proportion.", "The states at the Fermi level are averaged over about 0.1 eV.", "A label such as Zr1 counts that element's sites, in the structure's order.", "Our list of phases has no other structure of this formula, so none was compared."], "values": {"formation_energy_eV_per_atom": -1.038, "energy_above_hull_meV_per_atom": 0, "cohesive_energy_eV_per_atom": 6.12, "band_gap_eV": 0.0, "states_at_fermi_level_per_eV_per_atom": 0.48, "unenhanced_sommerfeld_coefficient_mJ_per_K2_per_mol_of_atoms": 1.14, "density_g_per_cm3": 8.37, "volume_Å3_per_atom": 15.99, "magnetic_order": "none", "dimensions_of_bonding": 3, "is_polar": false, "nearest_neighbours_Å": {"Rh–Si": 2.43, "Rh–Ge": 2.45, "Zr–Ge": 2.83, "Zr–Si": 2.85}, "neighbours": {"Zr1": "4 Ge at 2.83 Å, 2 Si at 2.87 Å and 8 Rh at 3.34 Å", "Zr2": "2 Si at 2.85 Å, 4 Ge at 2.89 Å, 6 Rh (4 at 2.89 and 2 at 2.97 Å) and 1 Zr at 3.34 Å", "Rh": "3 Si (2 at 2.43 and 1 at 2.49 Å), 1 Ge at 2.45 Å, 3 Rh (1 at 2.78 and 2 at 2.81 Å) and 5 Zr (2 at 2.89, 1 at 2.97 and 2 at 3.34 Å)", "Ge": "2 Rh at 2.45 Å (147° apart), 1 Ge at 2.71 Å and 6 Zr (2 at 2.83 and 4 at 2.89 Å)", "Si": "6 Rh (4 at 2.43 and 2 at 2.49 Å) and 3 Zr (2 at 2.85 and 1 at 2.87 Å)"}, "shortest_distances_of_other_pairs_Å": {"Si–Si": 3.85}, "lowest_mixture_of_other_formulas": [{"formula": "ZrRhGe", "space_group": "Pnma", "share_of_atoms": 0.545, "formation_energy_eV_per_atom": -1.005, "structure_is_from": "the Materials Project"}, {"formula": "ZrRh2Si2", "space_group": "I4/mmm", "share_of_atoms": 0.455, "formation_energy_eV_per_atom": -1.053, "structure_is_by_analogy": true}], "energy_above_that_mixture_meV_per_atom": -11}, "structure": {"cell": {"a": 3.847, "b": 6.877, "c": 13.298}, "sites": [["Zr", "2a", 0, 0, 0], ["Zr", "4j", 0.5, 0, 0.3744], ["Rh", "8l", 0, 0.2976, 0.3231], ["Ge", "4h", 0, 0.1973, 0.5], ["Si", "4i", 0, 0, 0.2161]], "relaxed_in": "r²SCAN", "before_relaxation": {"source": "a guess, made by putting other elements into another crystal's structure, and relaxing or resizing it with learned potentials", "space_group": "Immm", "cell": {"a": 3.883, "b": 6.829, "c": 13.253}, "sites": [["Zr", "2a", 0, 0, 0], ["Zr", "4j", 0.5, 0, 0.3711], ["Rh", "8l", 0, 0.2964, 0.3231], ["Ge", "4h", 0, 0.1949, 0.5], ["Si", "4i", 0, 0, 0.2149]]}}, "notes_on_the_results": {"notes": ["The formation energy is relative to ω-Zr (lower in r²SCAN than its usual form), fcc Rh, diamond Ge and diamond Si.", "The relaxed crystal is itself among the listed phases, one built by analogy with a form of Zr₃Co₄Ge₂Si₂.", "No lower state came from starting with parallel spins."]}, "run_times": {"relaxation_and_ground_state": ["The learned potential PET-MAD, first guess at the structure, which DFT may not use (11 atoms): 12 s on 4 vCPUs (AMD EPYC).", "r²SCAN single point, 5 runs (11 atoms): from 10 s (192 k-points, light settings) to 21 s (540 k-points) on 4 vCPUs (AMD EPYC), summing to 77 s.", "r²SCAN relaxation (11 atoms, 240 k-points, 5 steps): 14 s on 16 vCPUs (AMD EPYC).", "r²SCAN single point with band energies (11 atoms, 240 k-points, bands at 210 k-points): 12 s on 16 vCPUs (AMD EPYC).", "Together these used 13 vCPU-minutes."]}}